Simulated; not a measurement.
{"formula": "YSnBi2", "space_group": "P4/mmm", "property": "relaxed structure and formation energy", "method": {"name": "r²SCAN+rVV10", "program": "dft"}, "notes": ["A learned potential took the relaxation's first steps, and DFT finished it. No distortion of lower symmetry was looked for, except any that an order of spins or orbitals brings, so the crystal may be unstable against one.", "The values with spin–orbit coupling rest on a further run, with no atom moved. All the others leave it out. In our tests on four compounds of Pb, formation energies lay 0.12 eV per atom below measured enthalpies on average without the coupling, and 0.03 below with it.", "The hull is built from a list of measured and predicted phases of these elements, in the same method. Most of those were relaxed by a learned potential and then loosely by DFT, which in a few left the potential's cell as it was.", "In our tests the cohesive energies of 22 transition metals missed by 0.4 eV per atom on average, and a compound carries its elements' errors in proportion.", "Without spin–orbit coupling, which lowers free atoms of Tl, Pb, Bi and Po, the cohesive energy is too high.", "The states at the Fermi level are averaged over about 0.1 eV.", "The formation energy is relative to hcp Y (ferromagnetic in r²SCAN+rVV10, unlike the real metal; the moments lower that metal by about 40 meV per Y atom), grey Sn and rhombohedral Bi.", "Our list of phases has no other structure of this formula, so none was compared."], "structure": {"cell": {"a": 4.227, "c": 6.45}, "sites": [["Y", "1a", 0, 0, 0], ["Sn", "1b", 0, 0, 0.5], ["Bi", "2h", 0.5, 0.5, 0.243]], "relaxed_in": "r²SCAN+rVV10", "before_relaxation": {"source": "a calculated one from the Alexandria database", "space_group": "P4/mmm", "cell": {"a": 4.244, "c": 6.591}, "sites": [["Y", "1a", 0, 0, 0], ["Sn", "1b", 0, 0, 0.5], ["Bi", "2h", 0.5, 0.5, 0.2399]]}}, "values": {"formation_energy_eV_per_atom": -0.424, "energy_above_hull_meV_per_atom": 147, "cohesive_energy_eV_per_atom": 3.65, "band_gap_eV": 0.0, "states_at_fermi_level_per_eV_per_atom": 0.49, "unenhanced_sommerfeld_coefficient_mJ_per_K2_per_mol_of_atoms": 1.15, "density_g_per_cm3": 9.02, "volume_Å3_per_atom": 28.8, "magnetic_order": "none", "formation_energy_with_spin_orbit_eV_per_atom": -0.403, "band_gap_with_spin_orbit_eV": 0.0, "states_at_fermi_level_with_spin_orbit_per_eV_per_atom": 0.48, "dimensions_of_bonding": 3, "is_polar": false, "nearest_neighbours_Å": {"Bi–Bi": 3.13, "Y–Sn": 3.22}, "neighbours": {"Y": "2 Sn at 3.22 Å and 8 Bi at 3.37 Å", "Sn": "2 Y at 3.22 Å and 8 Bi at 3.42 Å", "Bi": "2 Bi at 3.13 and 3.31 Å, 4 Y at 3.37 Å and 4 Sn at 3.42 Å"}, "lowest_mixture_of_other_formulas": [{"formula": "YBi", "space_group": "Fm-3m", "share_of_atoms": 0.5, "formation_energy_eV_per_atom": -1.141, "structure_is_from": "the Materials Project"}, {"formula": "Bi", "share_of_atoms": 0.25}, {"formula": "Sn", "share_of_atoms": 0.25}], "energy_above_that_mixture_meV_per_atom": 147}, "notes_on_the_results": {"notes": ["No lower state came from starting with parallel or opposed spins."], "on_the_method": {"known_error": "On compounds with a large volume per atom in our tests, it missed measured formation enthalpies by 0.06 eV per atom and volumes by 1.7% on average. Its competing phases and elements may have used any of our builds. Put on one zero, their energies agreed within 0.13 meV per atom in nine of ten, but about one magnetic run in fifty ended in another state."}}, "run_times": {"relaxation_and_ground_state": ["The learned potential PET-MAD, first guess at the structure, which DFT may not use (4 atoms): 9 s on 4 vCPUs (AMD EPYC).", "r²SCAN+rVV10 single point, 9 runs: from 10 s (4 atoms, 72 k-points, spin-polarised) to 20 s (8 atoms, 144 k-points, spin-polarised, light settings) on 4 vCPUs (AMD EPYC), summing to 2.2 min.", "r²SCAN+rVV10 relaxation (4 atoms, 288 k-points, 5 steps): 12 s on 4 vCPUs (AMD EPYC).", "r²SCAN+rVV10 relaxation (4 atoms, 1,792 k-points, 5 steps): 14 s on 16 vCPUs (AMD EPYC).", "r²SCAN+rVV10 single point with band energies (4 atoms, 384 k-points, bands at 186 k-points): 17 s on 4 vCPUs (AMD EPYC).", "r²SCAN+rVV10 single point with density of states (4 atoms, 1,372 k-points): 28 s on 4 vCPUs (AMD EPYC).", "r²SCAN+rVV10+SOC single point with density of states (4 atoms, 1,372 k-points): 16 s on 16 vCPUs (AMD EPYC).", "Together these used 21 vCPU-minutes."]}}